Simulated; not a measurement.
{"formula": "CoBr2", "space_group": "P-3m1", "property": "the elastic constants, and the bulk, shear and Young's moduli", "method": {"name": "small strains, starting from the crystal as relaxed in optB86b-vdW", "program": "VASP 6.6.1", "run_in": "optB86b-vdW", "as_run": ["VASP strained the relaxed crystal, in optB86b-vdW."], "by_quantity": ["bulk modulus: optB86b-vdW, Hill's mean"], "in_general": "The cell is strained slightly along each independent direction, its atoms are relaxed, and the elastic constants are read from the stresses, in the ground state's own method and magnetic order. The moduli are Hill's means for a dense polycrystal at 0 K. They say how a perfect crystal gives at first, and nothing of when it yields or breaks. Our DFT code, VASP or ABINIT gives the forces and stresses, and our own scripts fit the constants to them. Outside our DFT code they also relax the atoms, and they correct VASP's stress for its cutoff."}, "notes": ["VASP strained the relaxed crystal, in optB86b-vdW."], "values": {"bulk_modulus_in_GPa": 25, "shear_modulus_in_GPa": 11, "Young's_modulus_in_GPa": 29}, "structure": {"cell": {"a": 3.688, "c": 6.007}, "sites": [["Co", "1a", 0, 0, 0], ["Br", "2d", "1/3", "2/3", 0.2391]], "relaxed_in": "optB86b-vdW", "starting_structure": "a calculated one from the Materials Project"}, "notes_on_the_results": {"notes": ["Elastic constants in GPa (atoms relaxed under strains of about 1%, x along a and y in the plane of a and b): C₁₁ = 59.5, C₁₂ = 29.0, C₁₃ = 10.3, C₃₃ = 29.1, C₄₄ = 7.3, C₁₄ = −2.5.", "A polycrystal, by Hill's mean: bulk modulus 24.9 GPa, shear modulus 11.3 GPa, Young's modulus 29.5 GPa, Poisson's ratio 0.30."]}, "run_times": {"this_calculation": ["The learned potential PET-OMat, finite-difference Hessian to precondition DFT's relaxation, 5 runs (6 atoms): 9 to 10 s each on 4 vCPUs (AMD EPYC), summing to 48 s.", "VASP, optB86b-vdW relaxation in a fixed cell for the elastic constants, 5 runs (6 atoms, 1,944 k-points, spin-polarised): from 9.6 min (2 steps) to 39 min (3 steps) on 16 vCPUs, summing to 2.3 h.", "Together these used 37 vCPU-hours."]}}